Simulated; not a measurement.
{"material": "amorphous Ba₀.₆Al₀.₄O₀.₇₃N₀.₃₁ on GaN", "family": "amorphous insulators on GaN and silicon carbide", "design": {"channel": "GaN", "host": "Ba", "guest": "Al", "share": 0.4, "nitrogen": 0.3}, "what": "one periodic stack of amorphous Ba₀.₆Al₀.₄O₀.₇₃N₀.₃₁ and GaN(0001), with two interfaces", "formula": "Al22Ba33Ga120H18N140O45", "method": "Quenched from the melt with the learned potential PET-MAD, and partly relaxed in r²SCAN with the channel's inner planes held. The barriers use this stack's line-up, HSE06 edges for the channel, and dielectric-dependent PBE0 edges for the vibrating glass. The channel is two mirrored halves, whose backs are capped with hydrogen and face each other across a gap.", "check_against_measurements": {"summary": "Barriers for holes were compared with 18 photoemission values from three groups, mostly of simple oxides on GaN. A change of insulator within one group's values was 0.63 eV off, against 1.03 eV for predicting no change, but among the metal oxides alone it was hardly better than predicting no change. Barriers for electrons failed the same check (1.6 eV off, no better than no change), and oxynitrides, the interface's own dipole and the other properties are unchecked.", "properties": {"barrier for holes": {"bar": "missed, with an error in a change of 0.63 eV, where 0.5 was allowed and predicting no change gives 1.03", "least_change_taken_as_resolved": "0.65 eV"}}, "failed": {"barrier for electrons": "an error in a change of 1.63 eV, against a bar of 0.50 and 1.60 for predicting no change"}}, "known_limit": "Against 12 measured cases on GaN and SiC, ten of this method's conduction edges were within about 0.8 eV, as often high as low. MgO's was about 3 eV too low, and that of an oxide of Al and Ti 1.5 eV too high. So a change in the barrier for electrons between insulators was no better than predicting none.", "caveats": ["By our own rule, a cell is partly crystallised if its cations' strongest Bragg peak is over half a perfect crystal's. Glassy ones have 0.15 to 0.4 of it, and some lie between.", "The hybrid's gaps of these glasses can miss those of real films by about 2 eV either way. Silica's is 9.9 eV against a measured 8.9 (Afanas'ev and Stesmans, 2000), and MgO's barriers on GaN are 2.3 eV for holes and 0.1 for electrons, against a measured 1.2 and 2.8 (Supardan and colleagues, 2019)."], "quench_ps": 13.8, "partly_crystallised": false, "strongest_bragg_peak_of_the_cations": 0.138, "barriers_ev": {"electrons": 1.48, "holes": -1.665}, "r2scan_gap_at_one_k_point_ev": 0.078, "largest_force_left_ev_angstrom": 0.065, "structure_from_learned_potential": {"lattice_angstrom": [[9.567, 5.524, 0.0], [-9.567, 5.524, 0.0], [0.0, 0.0, 52.661]], "sites_fractional": [["Ga", 0.0037, 0.5053, 0.5334], ["Ga", 0.1643, 0.8382, 0.5359], ["Ga", 0.0001, 0.9987, 0.5214], ["Ga", 0.1676, 0.3309, 0.536], ["Ga", 0.3327, 0.6776, 0.5345], ["Ga", 0.3336, 0.1685, 0.5237], ["Ga", 0.4969, 0.5042, 0.537], ["Ga", 0.6644, 0.8331, 0.5247], ["Ga", 0.4969, 0.0105, 0.5337], ["Ga", 0.6735, 0.3394, 0.5367], ["Ga", 0.8333, 0.6672, 0.5332], ["Ga", 0.8345, 0.1694, 0.5352], ["N", 0.1681, 0.6745, 0.5208], ["N", 0.3283, 0.9987, 0.5194], ["N", 0.166, 0.1691, 0.5186], ["N", 0.3316, 0.5053, 0.5229], ["N", 0.5016, 0.8426, 0.5209], ["N", 0.5016, 0.3386, 0.5221], ["N", 0.6647, 0.6653, 0.521], ["N", 0.833, 0.002, 0.5196], ["N", 0.6686, 0.1708, 0.522], ["N", 0.8334, 0.5015, 0.521], ["N", 0.9996, 0.832, 0.5194], ["N", 0.0025, 0.3343, 0.5223], ["Ga", 0.1665, 0.667, 0.4841], ["Ga", 0.3322, 0.9965, 0.4824], ["Ga", 0.1681, 0.1706, 0.4809], ["Ga", 0.3332, 0.5012, 0.4851], ["Ga", 0.4967, 0.8339, 0.4829], ["Ga", 0.5048, 0.3379, 0.4836], ["Ga", 0.6664, 0.6635, 0.4831], ["Ga", 0.8316, 0.0023, 0.4813], ["Ga", 0.667, 0.168, 0.4846], ["Ga", 0.8335, 0.4989, 0.4841], ["Ga", 0.0006, 0.8286, 0.4823], ["Ga", 0.0008, 0.3341, 0.4846], ["N", 0.0, 0.5, 0.4713], ["N", 0.1667, 0.8333, 0.4713], ["N", 0.0, 0.0, 0.4713], ["N", 0.1667, 0.3333, 0.4713], ["N", 0.3333, 0.6667, 0.4713], ["N", 0.3333, 0.1667, 0.4713], ["N", 0.5, 0.5, 0.4713], ["N", 0.6667, 0.8333, 0.4713], ["N", 0.5, 0.0, 0.4713], ["N", 0.6667, 0.3333, 0.4713], ["N", 0.8333, 0.6667, 0.4713], ["N", 0.8333, 0.1667, 0.4713], ["Ga", 0.0, 0.5, 0.4342], ["Ga", 0.1667, 0.8333, 0.4342], ["Ga", 0.0, 0.0, 0.4342], ["Ga", 0.1667, 0.3333, 0.4342], ["Ga", 0.3333, 0.6667, 0.4342], ["Ga", 0.3333, 0.1667, 0.4342], ["Ga", 0.5, 0.5, 0.4342], ["Ga", 0.6667, 0.8333, 0.4342], ["Ga", 0.5, 0.0, 0.4342], ["Ga", 0.6667, 0.3333, 0.4342], ["Ga", 0.8333, 0.6667, 0.4342], ["Ga", 0.8333, 0.1667, 0.4342], ["N", 0.1667, 0.6667, 0.422], ["N", 0.3333, 1.0, 0.422], ["N", 0.1667, 0.1667, 0.422], ["N", 0.3333, 0.5, 0.422], ["N", 0.5, 0.8333, 0.422], ["N", 0.5, 0.3333, 0.422], ["N", 0.6667, 0.6667, 0.422], ["N", 0.8333, 1.0, 0.422], ["N", 0.6667, 0.1667, 0.422], ["N", 0.8333, 0.5, 0.422], ["N", 0.0, 0.8333, 0.422], ["N", 1.0, 0.3333, 0.422], ["Ga", 0.1667, 0.6667, 0.3848], ["Ga", 0.3333, 1.0, 0.3848], ["Ga", 0.1667, 0.1667, 0.3848], ["Ga", 0.3333, 0.5, 0.3848], ["Ga", 0.5, 0.8333, 0.3848], ["Ga", 0.5, 0.3333, 0.3848], ["Ga", 0.6667, 0.6667, 0.3848], ["Ga", 0.8333, 1.0, 0.3848], ["Ga", 0.6667, 0.1667, 0.3848], ["Ga", 0.8333, 0.5, 0.3848], ["Ga", 0.0, 0.8333, 0.3848], ["Ga", 1.0, 0.3333, 0.3848], ["N", 0.0, 0.5, 0.3727], ["N", 0.1667, 0.8333, 0.3727], ["N", 0.0, 0.0, 0.3727], ["N", 0.1667, 0.3333, 0.3727], ["N", 0.3333, 0.6667, 0.3727], ["N", 0.3333, 0.1667, 0.3727], ["N", 0.5, 0.5, 0.3727], ["N", 0.6667, 0.8333, 0.3727], ["N", 0.5, 0.0, 0.3727], ["N", 0.6667, 0.3333, 0.3727], ["N", 0.8333, 0.6667, 0.3727], ["N", 0.8333, 0.1667, 0.3727], ["Ga", 0.0, 0.5, 0.3355], ["Ga", 0.1667, 0.8333, 0.3355], ["Ga", 0.0, 0.0, 0.3355], ["Ga", 0.1667, 0.3333, 0.3355], ["Ga", 0.3333, 0.6667, 0.3355], ["Ga", 0.3333, 0.1667, 0.3355], ["Ga", 0.5, 0.5, 0.3355], ["Ga", 0.6667, 0.8333, 0.3355], ["Ga", 0.5, 0.0, 0.3355], ["Ga", 0.6667, 0.3333, 0.3355], ["Ga", 0.8333, 0.6667, 0.3355], ["Ga", 0.8333, 0.1667, 0.3355], ["N", 0.1667, 0.6667, 0.3234], ["N", 0.3333, 1.0, 0.3234], ["N", 0.1667, 0.1667, 0.3234], ["N", 0.3333, 0.5, 0.3234], ["N", 0.5, 0.8333, 0.3234], ["N", 0.5, 0.3333, 0.3234], ["N", 0.6667, 0.6667, 0.3234], ["N", 0.8333, 1.0, 0.3234], ["N", 0.6667, 0.1667, 0.3234], ["N", 0.8333, 0.5, 0.3234], ["N", 0.0, 0.8333, 0.3234], ["N", 1.0, 0.3333, 0.3234], ["H", 0.3333, 1.0, 0.304], ["H", 0.1667, 0.1667, 0.304], ["H", 0.3333, 0.5, 0.304], ["H", 0.5, 0.8333, 0.304], ["H", 0.6667, 0.6667, 0.304], ["H", 0.6667, 0.1667, 0.304], ["H", 0.8333, 0.5, 0.304], ["H", 0.0, 0.8333, 0.304], ["H", 1.0, 0.3333, 0.304], ["Ga", 0.0052, 0.4983, 0.0], ["Ga", 0.1636, 0.8324, 0.0015], ["Ga", 0.0004, 0.9993, 0.0004], ["Ga", 0.1689, 0.3309, 0.9991], ["Ga", 0.3299, 0.6653, 0.9965], ["Ga", 0.3339, 0.1634, 0.0015], ["Ga", 0.4981, 0.5036, 0.9952], ["Ga", 0.668, 0.8341, 0.0065], ["Ga", 0.5017, 0.9997, 0.003], ["Ga", 0.6661, 0.3336, 0.0074], ["Ga", 0.8372, 0.6713, 0.9996], ["Ga", 0.832, 0.1674, 0.9966], ["N", 0.1678, 0.6674, 0.0119], ["N", 0.3332, 0.9985, 0.0133], ["N", 0.1681, 0.1646, 0.0125], ["N", 0.3338, 0.5016, 0.0109], ["N", 0.4985, 0.8301, 0.0126], ["N", 0.4992, 0.3373, 0.0114], ["N", 0.6648, 0.6637, 0.0112], ["N", 0.8339, 0.003, 0.0122], ["N", 0.6686, 0.1674, 0.0129], ["N", 0.8352, 0.5002, 0.0122], ["N", 0.9996, 0.834, 0.0136], ["N", 0.0005, 0.3294, 0.0112], ["Ga", 0.1677, 0.6668, 0.0491], ["Ga", 0.3325, 0.9997, 0.0501], ["Ga", 0.1664, 0.1668, 0.0494], ["Ga", 0.3333, 0.5005, 0.0481], ["Ga", 0.4976, 0.8314, 0.0501], ["Ga", 0.4978, 0.3345, 0.0497], ["Ga", 0.6659, 0.6638, 0.0494], ["Ga", 0.8354, 0.0024, 0.0497], ["Ga", 0.6681, 0.1654, 0.0503], ["Ga", 0.8361, 0.5021, 0.05], ["Ga", 0.0003, 0.8339, 0.0499], ["Ga", 0.0004, 0.3325, 0.0486], ["N", 0.0, 0.5, 0.0615], ["N", 0.1667, 0.8333, 0.0615], ["N", 0.0, 0.0, 0.0615], ["N", 0.1667, 0.3333, 0.0615], ["N", 0.3333, 0.6667, 0.0615], ["N", 0.3333, 0.1667, 0.0615], ["N", 0.5, 0.5, 0.0615], ["N", 0.6667, 0.8333, 0.0615], ["N", 0.5, 0.0, 0.0615], ["N", 0.6667, 0.3333, 0.0615], ["N", 0.8333, 0.6667, 0.0615], ["N", 0.8333, 0.1667, 0.0615], ["Ga", 0.0, 0.5, 0.0986], ["Ga", 0.1667, 0.8333, 0.0986], ["Ga", 0.0, 0.0, 0.0986], ["Ga", 0.1667, 0.3333, 0.0986], ["Ga", 0.3333, 0.6667, 0.0986], ["Ga", 0.3333, 0.1667, 0.0986], ["Ga", 0.5, 0.5, 0.0986], ["Ga", 0.6667, 0.8333, 0.0986], ["Ga", 0.5, 0.0, 0.0986], ["Ga", 0.6667, 0.3333, 0.0986], ["Ga", 0.8333, 0.6667, 0.0986], ["Ga", 0.8333, 0.1667, 0.0986], ["N", 0.1667, 0.6667, 0.1108], ["N", 0.3333, 1.0, 0.1108], ["N", 0.1667, 0.1667, 0.1108], ["N", 0.3333, 0.5, 0.1108], ["N", 0.5, 0.8333, 0.1108], ["N", 0.5, 0.3333, 0.1108], ["N", 0.6667, 0.6667, 0.1108], ["N", 0.8333, 1.0, 0.1108], ["N", 0.6667, 0.1667, 0.1108], ["N", 0.8333, 0.5, 0.1108], ["N", 0.0, 0.8333, 0.1108], ["N", 1.0, 0.3333, 0.1108], ["Ga", 0.1667, 0.6667, 0.148], ["Ga", 0.3333, 1.0, 0.148], ["Ga", 0.1667, 0.1667, 0.148], ["Ga", 0.3333, 0.5, 0.148], ["Ga", 0.5, 0.8333, 0.148], ["Ga", 0.5, 0.3333, 0.148], ["Ga", 0.6667, 0.6667, 0.148], ["Ga", 0.8333, 1.0, 0.148], ["Ga", 0.6667, 0.1667, 0.148], ["Ga", 0.8333, 0.5, 0.148], ["Ga", 0.0, 0.8333, 0.148], ["Ga", 1.0, 0.3333, 0.148], ["N", 0.0, 0.5, 0.1601], ["N", 0.1667, 0.8333, 0.1601], ["N", 0.0, 0.0, 0.1601], ["N", 0.1667, 0.3333, 0.1601], ["N", 0.3333, 0.6667, 0.1601], ["N", 0.3333, 0.1667, 0.1601], ["N", 0.5, 0.5, 0.1601], ["N", 0.6667, 0.8333, 0.1601], ["N", 0.5, 0.0, 0.1601], ["N", 0.6667, 0.3333, 0.1601], ["N", 0.8333, 0.6667, 0.1601], ["N", 0.8333, 0.1667, 0.1601], ["Ga", 0.0, 0.5, 0.1973], ["Ga", 0.1667, 0.8333, 0.1973], ["Ga", 0.0, 0.0, 0.1973], ["Ga", 0.1667, 0.3333, 0.1973], ["Ga", 0.3333, 0.6667, 0.1973], ["Ga", 0.3333, 0.1667, 0.1973], ["Ga", 0.5, 0.5, 0.1973], ["Ga", 0.6667, 0.8333, 0.1973], ["Ga", 0.5, 0.0, 0.1973], ["Ga", 0.6667, 0.3333, 0.1973], ["Ga", 0.8333, 0.6667, 0.1973], ["Ga", 0.8333, 0.1667, 0.1973], ["N", 0.1667, 0.6667, 0.2094], ["N", 0.3333, 1.0, 0.2094], ["N", 0.1667, 0.1667, 0.2094], ["N", 0.3333, 0.5, 0.2094], ["N", 0.5, 0.8333, 0.2094], ["N", 0.5, 0.3333, 0.2094], ["N", 0.6667, 0.6667, 0.2094], ["N", 0.8333, 1.0, 0.2094], ["N", 0.6667, 0.1667, 0.2094], ["N", 0.8333, 0.5, 0.2094], ["N", 0.0, 0.8333, 0.2094], ["N", 1.0, 0.3333, 0.2094], ["H", 0.3333, 1.0, 0.2288], ["H", 0.1667, 0.1667, 0.2288], ["H", 0.3333, 0.5, 0.2288], ["H", 0.5, 0.8333, 0.2288], ["H", 0.6667, 0.6667, 0.2288], ["H", 0.6667, 0.1667, 0.2288], ["H", 0.8333, 0.5, 0.2288], ["H", 0.0, 0.8333, 0.2288], ["H", 1.0, 0.3333, 0.2288], ["N", 0.1538, 0.8443, 0.5718], ["Ba", 0.8092, 0.7169, 0.6994], ["O", 0.5545, 0.4642, 0.8939], ["N", 0.4988, 0.0427, 0.6721], ["O", 0.8122, 0.1535, 0.9629], ["O", 0.2032, 0.6668, 0.7413], ["Al", 0.8545, 0.929, 0.6412], ["N", 0.8623, 0.6769, 0.9648], ["N", 0.0041, 0.8482, 0.9166], ["N", 0.4794, 0.4874, 0.9589], ["Al", 0.7252, 0.9284, 0.8358], ["N", 0.6054, 0.4622, 0.8366], ["Ba", 0.3911, 0.9773, 0.8327], ["O", 0.1908, 0.7808, 0.8054], ["N", 0.7352, 0.1271, 0.705], ["Al", 0.6906, 0.1233, 0.6608], ["Al", 0.3175, 0.8587, 0.5836], ["Ba", 0.5312, 0.3252, 0.6626], ["Al", 0.4589, 0.8561, 0.9461], ["Ba", 0.7327, 0.2971, 0.8301], ["Ba", 0.4268, 0.3169, 0.7996], ["Ba", 0.4285, 0.2388, 0.5866], ["O", 0.8305, 0.9703, 0.8649], ["O", 0.299, 0.2768, 0.6929], ["Ba", 0.866, 0.7506, 0.8659], ["O", 0.0138, 0.5289, 0.5678], ["O", 0.5017, 0.5088, 0.5711], ["N", 0.9711, 0.7217, 0.7417], ["O", 0.783, 0.3116, 0.6654], ["Al", 0.9424, 0.2102, 0.7945], ["Ba", 0.076, 0.1278, 0.8418], ["O", 0.1829, 0.3008, 0.965], ["O", 0.1795, 0.2805, 0.5685], ["N", 0.3747, 0.9305, 0.924], ["Ba", 0.0212, 0.2379, 0.7237], ["Ba", 0.9939, 0.0225, 0.5837], ["Ba", 0.6158, 0.98, 0.8889], ["Al", 0.3333, 0.3063, 0.9525], ["Al", 0.7582, 0.9721, 0.6955], ["O", 0.0275, 0.0355, 0.6309], ["O", 0.3558, 0.1619, 0.9648], ["O", 0.3556, 0.7318, 0.5682], ["Al", 0.4506, 0.0265, 0.6371], ["O", 0.483, 0.9919, 0.9684], ["Ba", 0.1196, 0.8631, 0.6375], ["N", 0.9539, 0.4604, 0.7118], ["O", 0.8276, 0.7693, 0.6533], ["Ba", 0.5911, 0.2646, 0.919], ["Al", 0.8738, 0.5316, 0.9536], ["Al", 0.0651, 0.8284, 0.8159], ["Ba", 0.1988, 0.2743, 0.649], ["Al", 0.1088, 0.1331, 0.7788], ["Ba", 0.7029, 0.6091, 0.6062], ["Ba", 0.137, 0.5516, 0.7837], ["Ba", 0.4596, 0.6223, 0.8426], ["O", 0.5342, 0.1596, 0.7971], ["Al", 0.5529, 0.1127, 0.7055], ["Al", 0.4193, 0.602, 0.9428], ["O", 0.1096, 0.8981, 0.848], ["N", 0.3372, 0.6831, 0.9612], ["Al", 0.0585, 0.6464, 0.7212], ["Ba", 0.5333, 0.7264, 0.6519], ["O", 0.9893, 0.9801, 0.966], ["Al", 0.0012, 0.6726, 0.5806], ["Ba", 0.235, 0.0173, 0.8928], ["Ba", 0.6155, 0.9477, 0.592], ["Ba", 0.2311, 0.9116, 0.7629], ["Al", 0.7127, 0.6073, 0.8143], ["N", 0.62, 0.3062, 0.7123], ["O", 0.1251, 0.7505, 0.6918], ["O", 0.8233, 0.095, 0.818], ["Ba", 0.2855, 0.5125, 0.5954], ["N", 0.5455, 0.8825, 0.8471], ["O", 0.884, 0.3275, 0.7857], ["O", 0.6358, 0.1222, 0.6276], ["N", 0.0822, 0.9775, 0.7964], ["Ba", 0.0197, 0.5327, 0.6582], ["O", 0.7598, 0.8672, 0.6123], ["Al", 0.5203, 0.3568, 0.8647], ["O", 0.5576, 0.7853, 0.9317], ["O", 0.6452, 0.5392, 0.7828], ["Ba", 0.9816, 0.1488, 0.9355], ["O", 0.0991, 0.4115, 0.6303], ["O", 0.3663, 0.1284, 0.6322], ["O", 0.8208, 0.4785, 0.9236], ["O", 0.4534, 0.0165, 0.5673], ["O", 0.3078, 0.2545, 0.9204], ["O", 0.4463, 0.0071, 0.7306], ["O", 0.8982, 0.6681, 0.8159], ["O", 0.7691, 0.0094, 0.6591], ["Ba", 0.8643, 0.3319, 0.6008], ["Ba", 0.3783, 0.7848, 0.706], ["Al", 0.0082, 0.8469, 0.951], ["Ba", 0.7153, 0.6698, 0.9249], ["N", 0.3586, 0.8649, 0.6179], ["O", 0.9326, 0.1036, 0.7676], ["O", 0.2266, 0.1735, 0.7528], ["O", 0.9588, 0.6311, 0.6128], ["N", 0.7026, 0.7639, 0.8226], ["Ba", 0.8375, 0.8277, 0.77], ["Al", 0.3712, 0.3963, 0.8989], ["Al", 0.3361, 0.9948, 0.9539], ["O", 0.9988, 0.499, 0.9652], ["Ba", 0.4348, 0.3747, 0.7293], ["O", 0.8363, 0.1321, 0.5686], ["O", 0.4607, 0.4813, 0.634], ["N", 0.1345, 0.2857, 0.7996], ["N", 0.5414, 0.2029, 0.871], ["Al", 0.7905, 0.3215, 0.7003], ["O", 0.6721, 0.3409, 0.571], ["N", 0.9308, 0.9951, 0.7044], ["Ba", 0.7963, 0.4687, 0.7561], ["O", 0.331, 0.3232, 0.8676], ["Ba", 0.1627, 0.0102, 0.7057], ["Ba", 0.6493, 0.0924, 0.7634], ["Ba", 0.1526, 0.6482, 0.9249], ["O", 0.1697, 0.8655, 0.9659], ["N", 0.6127, 0.7858, 0.6977], ["O", 0.8627, 0.6941, 0.5671], ["O", 0.3356, 0.5201, 0.9132]]}, "structure_after_r2scan": {"lattice_angstrom": [[9.567, 5.524, 0.0], [-9.567, 5.524, 0.0], [0.0, 0.0, 52.661]], "sites_fractional": [["Ga", 0.0032, 0.5037, 0.5334], ["Ga", 0.165, 0.8359, 0.536], ["Ga", 0.9999, 0.9976, 0.5226], ["Ga", 0.1683, 0.3286, 0.536], ["Ga", 0.3321, 0.6754, 0.5349], ["Ga", 0.3328, 0.1674, 0.5254], ["Ga", 0.4966, 0.502, 0.5367], ["Ga", 0.6641, 0.8319, 0.526], ["Ga", 0.4969, 0.0081, 0.5342], ["Ga", 0.6717, 0.3374, 0.5371], ["Ga", 0.8332, 0.6651, 0.5333], ["Ga", 0.8347, 0.1689, 0.5355], ["N", 0.168, 0.6726, 0.5206], ["N", 0.3287, 0.9985, 0.5196], ["N", 0.1655, 0.1671, 0.5183], ["N", 0.3312, 0.504, 0.5227], ["N", 0.5012, 0.8405, 0.5208], ["N", 0.501, 0.3366, 0.5218], ["N", 0.6655, 0.665, 0.5209], ["N", 0.8326, 0.0008, 0.5197], ["N", 0.6683, 0.1693, 0.522], ["N", 0.8327, 0.4996, 0.5208], ["N", 0.9998, 0.8311, 0.5195], ["N", 0.0031, 0.3332, 0.5222], ["Ga", 0.1666, 0.6668, 0.4843], ["Ga", 0.3322, 0.9971, 0.4829], ["Ga", 0.1682, 0.1701, 0.4813], ["Ga", 0.3328, 0.501, 0.4853], ["Ga", 0.497, 0.8338, 0.4833], ["Ga", 0.504, 0.3369, 0.484], ["Ga", 0.6665, 0.6638, 0.4834], ["Ga", 0.8316, 0.002, 0.4819], ["Ga", 0.667, 0.1679, 0.4849], ["Ga", 0.8332, 0.4986, 0.4843], ["Ga", 0.0006, 0.829, 0.4826], ["Ga", 0.001, 0.3341, 0.4849], ["N", 0.0, 0.5, 0.4713], ["N", 0.1667, 0.8333, 0.4713], ["N", 0.0, 0.0, 0.4713], ["N", 0.1667, 0.3333, 0.4713], ["N", 0.3333, 0.6667, 0.4713], ["N", 0.3333, 0.1667, 0.4713], ["N", 0.5, 0.5, 0.4713], ["N", 0.6667, 0.8333, 0.4713], ["N", 0.5, 0.0, 0.4713], ["N", 0.6667, 0.3333, 0.4713], ["N", 0.8333, 0.6667, 0.4713], ["N", 0.8333, 0.1667, 0.4713], ["Ga", 0.0, 0.5, 0.4342], ["Ga", 0.1667, 0.8333, 0.4342], ["Ga", 0.0, 0.0, 0.4342], ["Ga", 0.1667, 0.3333, 0.4342], ["Ga", 0.3333, 0.6667, 0.4342], ["Ga", 0.3333, 0.1667, 0.4342], ["Ga", 0.5, 0.5, 0.4342], ["Ga", 0.6667, 0.8333, 0.4342], ["Ga", 0.5, 0.0, 0.4342], ["Ga", 0.6667, 0.3333, 0.4342], ["Ga", 0.8333, 0.6667, 0.4342], ["Ga", 0.8333, 0.1667, 0.4342], ["N", 0.1667, 0.6667, 0.422], ["N", 0.3333, 1.0, 0.422], ["N", 0.1667, 0.1667, 0.422], ["N", 0.3333, 0.5, 0.422], ["N", 0.5, 0.8333, 0.422], ["N", 0.5, 0.3333, 0.422], ["N", 0.6667, 0.6667, 0.422], ["N", 0.8333, 1.0, 0.422], ["N", 0.6667, 0.1667, 0.422], ["N", 0.8333, 0.5, 0.422], ["N", 0.0, 0.8333, 0.422], ["N", 1.0, 0.3333, 0.422], ["Ga", 0.1667, 0.6667, 0.3848], ["Ga", 0.3333, 1.0, 0.3848], ["Ga", 0.1667, 0.1667, 0.3848], ["Ga", 0.3333, 0.5, 0.3848], ["Ga", 0.5, 0.8333, 0.3848], ["Ga", 0.5, 0.3333, 0.3848], ["Ga", 0.6667, 0.6667, 0.3848], ["Ga", 0.8333, 1.0, 0.3848], ["Ga", 0.6667, 0.1667, 0.3848], ["Ga", 0.8333, 0.5, 0.3848], ["Ga", 0.0, 0.8333, 0.3848], ["Ga", 1.0, 0.3333, 0.3848], ["N", 0.0, 0.5, 0.3727], ["N", 0.1667, 0.8333, 0.3727], ["N", 0.0, 0.0, 0.3727], ["N", 0.1667, 0.3333, 0.3727], ["N", 0.3333, 0.6667, 0.3727], ["N", 0.3333, 0.1667, 0.3727], ["N", 0.5, 0.5, 0.3727], ["N", 0.6667, 0.8333, 0.3727], ["N", 0.5, 0.0, 0.3727], ["N", 0.6667, 0.3333, 0.3727], ["N", 0.8333, 0.6667, 0.3727], ["N", 0.8333, 0.1667, 0.3727], ["Ga", 0.0, 0.5, 0.3355], ["Ga", 0.1667, 0.8333, 0.3355], ["Ga", 0.0, 0.0, 0.3355], ["Ga", 0.1667, 0.3333, 0.3355], ["Ga", 0.3333, 0.6667, 0.3355], ["Ga", 0.3333, 0.1667, 0.3355], ["Ga", 0.5, 0.5, 0.3355], ["Ga", 0.6667, 0.8333, 0.3355], ["Ga", 0.5, 0.0, 0.3355], ["Ga", 0.6667, 0.3333, 0.3355], ["Ga", 0.8333, 0.6667, 0.3355], ["Ga", 0.8333, 0.1667, 0.3355], ["N", 0.1667, 0.6667, 0.3234], ["N", 0.3333, 1.0, 0.3234], ["N", 0.1667, 0.1667, 0.3234], ["N", 0.3333, 0.5, 0.3234], ["N", 0.5, 0.8333, 0.3234], ["N", 0.5, 0.3333, 0.3234], ["N", 0.6667, 0.6667, 0.3234], ["N", 0.8333, 1.0, 0.3234], ["N", 0.6667, 0.1667, 0.3234], ["N", 0.8333, 0.5, 0.3234], ["N", 0.0, 0.8333, 0.3234], ["N", 1.0, 0.3333, 0.3234], ["H", 0.3333, 1.0, 0.304], ["H", 0.1667, 0.1667, 0.304], ["H", 0.3333, 0.5, 0.304], ["H", 0.5, 0.8333, 0.304], ["H", 0.6667, 0.6667, 0.304], ["H", 0.6667, 0.1667, 0.304], ["H", 0.8333, 0.5, 0.304], ["H", 0.0, 0.8333, 0.304], ["H", 1.0, 0.3333, 0.304], ["Ga", 0.0048, 0.4977, 0.9996], ["Ga", 0.1645, 0.8321, 0.0011], ["Ga", 0.0003, 0.9976, 0.0004], ["Ga", 0.1689, 0.3299, 0.9987], ["Ga", 0.3307, 0.6653, 0.9961], ["Ga", 0.3335, 0.1626, 0.0007], ["Ga", 0.4974, 0.5027, 0.9949], ["Ga", 0.6689, 0.8344, 0.0058], ["Ga", 0.5015, 0.999, 0.0023], ["Ga", 0.6661, 0.3328, 0.0064], ["Ga", 0.8373, 0.6688, 0.999], ["Ga", 0.833, 0.166, 0.997], ["N", 0.168, 0.6669, 0.0117], ["N", 0.3336, 0.9986, 0.0131], ["N", 0.1684, 0.1636, 0.0124], ["N", 0.3334, 0.5009, 0.0108], ["N", 0.4995, 0.8305, 0.0124], ["N", 0.4989, 0.3361, 0.0113], ["N", 0.6654, 0.6635, 0.0109], ["N", 0.835, 0.0019, 0.0126], ["N", 0.6683, 0.1665, 0.0127], ["N", 0.8355, 0.4991, 0.0124], ["N", 0.9998, 0.8321, 0.0134], ["N", 0.0016, 0.3297, 0.0112], ["Ga", 0.1676, 0.6667, 0.0487], ["Ga", 0.3324, 0.9998, 0.0498], ["Ga", 0.1666, 0.1667, 0.0491], ["Ga", 0.3331, 0.5004, 0.0478], ["Ga", 0.4978, 0.8315, 0.0497], ["Ga", 0.4978, 0.3344, 0.0493], ["Ga", 0.6659, 0.6639, 0.049], ["Ga", 0.8353, 0.0021, 0.0496], ["Ga", 0.6679, 0.1655, 0.0499], ["Ga", 0.8359, 0.5018, 0.0497], ["Ga", 0.0002, 0.8335, 0.0496], ["Ga", 0.0008, 0.3327, 0.0484], ["N", 0.0, 0.5, 0.0615], ["N", 0.1667, 0.8333, 0.0615], ["N", 0.0, 0.0, 0.0615], ["N", 0.1667, 0.3333, 0.0615], ["N", 0.3333, 0.6667, 0.0615], ["N", 0.3333, 0.1667, 0.0615], ["N", 0.5, 0.5, 0.0615], ["N", 0.6667, 0.8333, 0.0615], ["N", 0.5, 0.0, 0.0615], ["N", 0.6667, 0.3333, 0.0615], ["N", 0.8333, 0.6667, 0.0615], ["N", 0.8333, 0.1667, 0.0615], ["Ga", 0.0, 0.5, 0.0986], ["Ga", 0.1667, 0.8333, 0.0986], ["Ga", 0.0, 0.0, 0.0986], ["Ga", 0.1667, 0.3333, 0.0986], ["Ga", 0.3333, 0.6667, 0.0986], ["Ga", 0.3333, 0.1667, 0.0986], ["Ga", 0.5, 0.5, 0.0986], ["Ga", 0.6667, 0.8333, 0.0986], ["Ga", 0.5, 0.0, 0.0986], ["Ga", 0.6667, 0.3333, 0.0986], ["Ga", 0.8333, 0.6667, 0.0986], ["Ga", 0.8333, 0.1667, 0.0986], ["N", 0.1667, 0.6667, 0.1108], ["N", 0.3333, 1.0, 0.1108], ["N", 0.1667, 0.1667, 0.1108], ["N", 0.3333, 0.5, 0.1108], ["N", 0.5, 0.8333, 0.1108], ["N", 0.5, 0.3333, 0.1108], ["N", 0.6667, 0.6667, 0.1108], ["N", 0.8333, 1.0, 0.1108], ["N", 0.6667, 0.1667, 0.1108], ["N", 0.8333, 0.5, 0.1108], ["N", 0.0, 0.8333, 0.1108], ["N", 1.0, 0.3333, 0.1108], ["Ga", 0.1667, 0.6667, 0.148], ["Ga", 0.3333, 1.0, 0.148], ["Ga", 0.1667, 0.1667, 0.148], ["Ga", 0.3333, 0.5, 0.148], ["Ga", 0.5, 0.8333, 0.148], ["Ga", 0.5, 0.3333, 0.148], ["Ga", 0.6667, 0.6667, 0.148], ["Ga", 0.8333, 1.0, 0.148], ["Ga", 0.6667, 0.1667, 0.148], ["Ga", 0.8333, 0.5, 0.148], ["Ga", 0.0, 0.8333, 0.148], ["Ga", 1.0, 0.3333, 0.148], ["N", 0.0, 0.5, 0.1601], ["N", 0.1667, 0.8333, 0.1601], ["N", 0.0, 0.0, 0.1601], ["N", 0.1667, 0.3333, 0.1601], ["N", 0.3333, 0.6667, 0.1601], ["N", 0.3333, 0.1667, 0.1601], ["N", 0.5, 0.5, 0.1601], ["N", 0.6667, 0.8333, 0.1601], ["N", 0.5, 0.0, 0.1601], ["N", 0.6667, 0.3333, 0.1601], ["N", 0.8333, 0.6667, 0.1601], ["N", 0.8333, 0.1667, 0.1601], ["Ga", 0.0, 0.5, 0.1973], ["Ga", 0.1667, 0.8333, 0.1973], ["Ga", 0.0, 0.0, 0.1973], ["Ga", 0.1667, 0.3333, 0.1973], ["Ga", 0.3333, 0.6667, 0.1973], ["Ga", 0.3333, 0.1667, 0.1973], ["Ga", 0.5, 0.5, 0.1973], ["Ga", 0.6667, 0.8333, 0.1973], ["Ga", 0.5, 0.0, 0.1973], ["Ga", 0.6667, 0.3333, 0.1973], ["Ga", 0.8333, 0.6667, 0.1973], ["Ga", 0.8333, 0.1667, 0.1973], ["N", 0.1667, 0.6667, 0.2094], ["N", 0.3333, 1.0, 0.2094], ["N", 0.1667, 0.1667, 0.2094], ["N", 0.3333, 0.5, 0.2094], ["N", 0.5, 0.8333, 0.2094], ["N", 0.5, 0.3333, 0.2094], ["N", 0.6667, 0.6667, 0.2094], ["N", 0.8333, 1.0, 0.2094], ["N", 0.6667, 0.1667, 0.2094], ["N", 0.8333, 0.5, 0.2094], ["N", 0.0, 0.8333, 0.2094], ["N", 1.0, 0.3333, 0.2094], ["H", 0.3333, 1.0, 0.2288], ["H", 0.1667, 0.1667, 0.2288], ["H", 0.3333, 0.5, 0.2288], ["H", 0.5, 0.8333, 0.2288], ["H", 0.6667, 0.6667, 0.2288], ["H", 0.6667, 0.1667, 0.2288], ["H", 0.8333, 0.5, 0.2288], ["H", 0.0, 0.8333, 0.2288], ["H", 1.0, 0.3333, 0.2288], ["N", 0.154, 0.8404, 0.5716], ["Ba", 0.8223, 0.726, 0.6989], ["O", 0.552, 0.4651, 0.8924], ["N", 0.4925, 0.0418, 0.6721], ["O", 0.812, 0.1439, 0.9637], ["O", 0.2084, 0.6667, 0.7394], ["Al", 0.8415, 0.9152, 0.639], ["N", 0.8616, 0.6712, 0.9642], ["N", 0.0044, 0.8448, 0.9169], ["N", 0.4783, 0.4875, 0.9588], ["Al", 0.7161, 0.921, 0.8329], ["N", 0.596, 0.4623, 0.8347], ["Ba", 0.3844, 0.9722, 0.831], ["O", 0.1821, 0.768, 0.8042], ["N", 0.7368, 0.1244, 0.701], ["Al", 0.6852, 0.1218, 0.6608], ["Al", 0.3174, 0.855, 0.5839], ["Ba", 0.5306, 0.324, 0.6628], ["Al", 0.4601, 0.8578, 0.9453], ["Ba", 0.7273, 0.2969, 0.8272], ["Ba", 0.4163, 0.3041, 0.7978], ["Ba", 0.4261, 0.241, 0.5894], ["O", 0.8232, 0.9575, 0.8619], ["O", 0.3105, 0.2879, 0.6925], ["Ba", 0.8461, 0.7357, 0.8619], ["O", 0.0112, 0.525, 0.5676], ["O", 0.5026, 0.5077, 0.5703], ["N", 0.9708, 0.7144, 0.7404], ["O", 0.7829, 0.3139, 0.664], ["Al", 0.9403, 0.2037, 0.7926], ["Ba", 0.0707, 0.1169, 0.8392], ["O", 0.1809, 0.2964, 0.9648], ["O", 0.1881, 0.2731, 0.5675], ["N", 0.3728, 0.9287, 0.9233], ["Ba", 0.0286, 0.2383, 0.7218], ["Ba", 0.9911, 0.01, 0.5833], ["Ba", 0.6176, 0.9785, 0.8862], ["Al", 0.3325, 0.3066, 0.9517], ["Al", 0.7673, 0.9749, 0.6922], ["O", 0.0167, 0.0167, 0.6296], ["O", 0.3533, 0.1611, 0.9643], ["O", 0.3535, 0.7269, 0.5684], ["Al", 0.4426, 0.0246, 0.6375], ["O", 0.4805, 0.991, 0.9679], ["Ba", 0.1168, 0.854, 0.6388], ["N", 0.9606, 0.4542, 0.7106], ["O", 0.7922, 0.7485, 0.6514], ["Ba", 0.5844, 0.263, 0.9157], ["Al", 0.8726, 0.5262, 0.9522], ["Al", 0.0574, 0.8175, 0.8141], ["Ba", 0.1818, 0.2515, 0.6499], ["Al", 0.1049, 0.1242, 0.7769], ["Ba", 0.6995, 0.6003, 0.6058], ["Ba", 0.1361, 0.544, 0.7813], ["Ba", 0.4451, 0.6167, 0.8379], ["O", 0.5315, 0.1529, 0.7956], ["Al", 0.5555, 0.1116, 0.705], ["Al", 0.4217, 0.6042, 0.9425], ["O", 0.0977, 0.8814, 0.8466], ["N", 0.3392, 0.6849, 0.961], ["Al", 0.0602, 0.6417, 0.7199], ["Ba", 0.5321, 0.7074, 0.6533], ["O", 0.985, 0.9736, 0.9663], ["Al", 0.0012, 0.6692, 0.5807], ["Ba", 0.2236, 0.0101, 0.8909], ["Ba", 0.6191, 0.9585, 0.5947], ["Ba", 0.2288, 0.9037, 0.7616], ["Al", 0.6988, 0.5999, 0.8111], ["N", 0.6248, 0.3035, 0.7119], ["O", 0.1233, 0.7473, 0.6905], ["O", 0.8183, 0.0887, 0.8159], ["Ba", 0.2897, 0.5065, 0.5964], ["N", 0.5389, 0.8778, 0.8457], ["O", 0.8827, 0.3209, 0.7838], ["O", 0.6258, 0.1298, 0.6277], ["N", 0.08, 0.9708, 0.7951], ["Ba", 0.0247, 0.5267, 0.6587], ["O", 0.7598, 0.8584, 0.6086], ["Al", 0.511, 0.3573, 0.8626], ["O", 0.56, 0.7864, 0.9317], ["O", 0.6322, 0.5267, 0.7802], ["Ba", 0.9774, 0.1397, 0.9354], ["O", 0.0949, 0.3979, 0.6295], ["O", 0.3496, 0.1188, 0.6333], ["O", 0.8234, 0.4735, 0.9221], ["O", 0.4531, 0.0121, 0.5673], ["O", 0.3084, 0.2568, 0.9196], ["O", 0.4505, 0.0029, 0.7299], ["O", 0.8858, 0.6618, 0.8133], ["O", 0.7546, 0.999, 0.6553], ["Ba", 0.8652, 0.3327, 0.6021], ["Ba", 0.3836, 0.7855, 0.7043], ["Al", 0.0076, 0.8435, 0.951], ["Ba", 0.7202, 0.6707, 0.923], ["N", 0.3558, 0.863, 0.618], ["O", 0.9305, 0.0958, 0.7656], ["O", 0.2232, 0.1641, 0.7511], ["O", 0.9579, 0.6258, 0.6126], ["N", 0.6901, 0.7594, 0.8177], ["Ba", 0.8324, 0.8213, 0.7692], ["Al", 0.369, 0.3996, 0.8979], ["Al", 0.3348, 0.995, 0.9528], ["O", 0.9959, 0.4941, 0.9649], ["Ba", 0.4444, 0.3744, 0.73], ["O", 0.8404, 0.1321, 0.5686], ["O", 0.4481, 0.461, 0.6305], ["N", 0.1317, 0.2772, 0.7978], ["N", 0.5298, 0.2016, 0.8689], ["Al", 0.7936, 0.3198, 0.6991], ["O", 0.6697, 0.3385, 0.5711], ["N", 0.9478, 0.0068, 0.697], ["Ba", 0.7949, 0.4622, 0.755], ["O", 0.3254, 0.3283, 0.8667], ["Ba", 0.1801, 0.0188, 0.7046], ["Ba", 0.6486, 0.0786, 0.7631], ["Ba", 0.1547, 0.6517, 0.9236], ["O", 0.1702, 0.8658, 0.9659], ["N", 0.6226, 0.7889, 0.6976], ["O", 0.8638, 0.6922, 0.5669], ["O", 0.3351, 0.5223, 0.9132]]}, "definitions": "The barrier for holes is the channel's valence edge less the insulator's, and that for electrons is the insulator's conduction edge less the channel's. By our own rule, the glass's valence edge passes over one filled level for every 20 anions, which in oxides usually puts it 0.2 to 0.7 eV under the highest, and with nitrogen can put it further. Its conduction edge passes over up to as many empty levels that are spread over fewer than ten atoms.", "run_times": ["r²SCAN and HSE06 on the channel's crystal (4 atoms): 11 s on 16 vCPUs (Intel Xeon).", "melt, quench and vibrations of the glass with PET-MAD, 6 runs (102 atoms): 1,482 to 1,594 s each on 4 vCPUs (AMD EPYC).", "r²SCAN relaxation of the glass in the DFT code, 6 runs (102 atoms): 341 to 949 s each on 16 vCPUs (Intel Xeon).", "levels of the glass in the DFT code, once with HSE06 and twice with dielectric-dependent PBE0, 6 runs (102 atoms): 366 to 526 s each on 16 vCPUs (Intel Xeon).", "melt and quench of the insulator on the channel with PET-MAD, 10 runs (288 atoms): 949 to 1,962 s each on 16 vCPUs (AMD EPYC, Intel Xeon).", "r²SCAN relaxation of the stack in the DFT code, 10 runs (378 atoms): 636 to 1,596 s each on 16 vCPUs (Intel Xeon)."]}